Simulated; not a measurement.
{"formula": "Hf(SeO3)2", "space_group": "P2_1/c", "property": "spin–orbit splittings at the band edges", "method": {"name": "r²SCAN with spin–orbit coupling", "program": "dft", "known_error": "In our tests on 11 semiconductors with no atom heavier than tellurium, r²SCAN's split-off energies were typically 5% under the measured ones (in Carrier and Wei, arXiv:cond-mat/0403409), while its gaps are usually too narrow, and its spin splittings have had only one test against measurement (Sakano et al., arXiv:1205.3005)."}, "notes": ["The bands, and so the gap, were made self-consistent with spin–orbit coupling, with no atom moved.", "The crystal has an inversion, which with time reversal keeps every level twofold, so no band's spins are split.", "The remaining notes are on the crystal's structure and ground state.", "The gap in r²SCAN is typically 20 to 30% too narrow, by our tests."], "structure": {"cell": {"a": 4.967, "b": 8.664, "c": 7.013, "beta": 110.53}, "sites": [["Hf", "2a", 0, 0, 0], ["Se", "4e", 0.351, 0.1337, 0.6651], ["O", "4e", 0.106, 0.0431, 0.7436], ["O", "4e", 0.241, 0.1802, 0.16], ["O", "4e", 0.3576, 0.6428, 0.6167]], "relaxed_in": "r²SCAN", "starting_structure": "a guess, made by putting other elements into another crystal's structure, and relaxing or resizing it with learned potentials"}, "values": {"r²SCAN_gap_without_the_coupling_eV": 4.66, "r²SCAN_gap_with_the_coupling_eV": 4.64, "valence_top_at": "Γ", "conduction_bottom_at": "Γ", "valence_spin_splitting_meV": 0, "valence_spin_splitting_coefficient_α_eV_Å": 0, "conduction_spin_splitting_meV": 0, "conduction_spin_splitting_coefficient_α_eV_Å": 0}, "ground_state": {"method": "r²SCAN", "program": "dft", "energy_above_hull_meV_per_atom": 0, "magnetic_order": "none"}, "notes_on_the_results": {"notes": ["Without the coupling, the valence edge at Γ has three levels within 266 meV. With it, the second pair of levels there lies 205 meV lower than the first, and the third 265 meV lower. The closest fit to one threefold level has a split-off energy of under 1 meV. That doesn't count as a value, since unrelated levels can fit so small an energy by chance.", "Without the coupling, the conduction edge isn't a threefold level that lies clear of the other bands, so it gets no split-off energy."]}, "run_times": {"this_property": ["r²SCAN+SOC single point with band energies (18 atoms, 40 k-points, with a search for the band edges over many further k-points): 18 s on 16 vCPUs (AMD EPYC)."]}}